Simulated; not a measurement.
{"formula": "SrRh2(SeO3)4", "space_group": "P2/m", "property": "relaxed structure and formation energy", "method": {"name": "r²SCAN", "program": "dft", "known_error": "On oxides and halides in our tests, it missed measured formation enthalpies by 0.07 eV per atom and volumes by 1% on average. Its competing phases and elements may have used one too. Put on one zero, their energies agreed within 0.13 meV per atom in nine of ten, but about one magnetic run in fifty ended in another state."}, "notes": ["A learned potential took the relaxation's first steps, and DFT finished it. No distortion of lower symmetry was looked for, except any that an order of spins or orbitals brings, so the crystal may be unstable against one.", "The hull is built from a list of measured and predicted phases of these elements, in the same method. Most of those were relaxed by a learned potential and then loosely by DFT, which in a few left the potential's cell as it was.", "In our tests the cohesive energies of 22 transition metals missed by 0.4 eV per atom on average, and a compound carries its elements' errors in proportion.", "A label such as Rh1 counts that element's sites, in the structure's order.", "The formation energy is relative to fcc Sr (ferromagnetic in r²SCAN, unlike the real metal; the moments lower that metal by about 8 meV per Sr atom), fcc Rh, trigonal Se and O₂ molecules.", "Our list of phases has no other structure of this formula, so none was compared.", "In our tests on compounds of Rh, Ir, Pd, Pt or Au with oxygen or a halogen, the gap in r²SCAN was typically 30 to 50% narrower than HSE06's, which may itself be too wide."], "structure": {"cell": {"a": 7.026, "b": 5.383, "c": 7.021, "beta": 91.63}, "sites": [["Sr", "1a", 0, 0, 0], ["Rh", "1c", 0, 0, 0.5], ["Rh", "1e", 0.5, 0.5, 0], ["Se", "2m", 0.4176, 0, 0.7746], ["Se", "2n", 0.213, 0.5, 0.3995], ["O", "2m", 0.2829, 0, 0.5702], ["O", "2n", 0.4144, 0.5, 0.2734], ["O", "4o", 0.0785, 0.2587, 0.3026], ["O", "4o", 0.314, 0.2335, 0.9071]], "relaxed_in": "r²SCAN", "before_relaxation": {"source": "a guess, made by putting other elements into another crystal's structure, and relaxing or resizing it with learned potentials", "space_group": "P2/m", "cell": {"a": 7.064, "b": 5.372, "c": 7.088, "beta": 91.56}, "sites": [["Sr", "1a", 0, 0, 0], ["Rh", "1c", 0, 0, 0.5], ["Rh", "1e", 0.5, 0.5, 0], ["Se", "2m", 0.4152, 0, 0.775], ["Se", "2n", 0.2101, 0.5, 0.3951], ["O", "2m", 0.2805, 0, 0.5732], ["O", "2n", 0.4097, 0.5, 0.2691], ["O", "4o", 0.075, 0.2577, 0.3016], ["O", "4o", 0.3138, 0.2338, 0.9085]]}}, "values": {"formation_energy_eV_per_atom": -1.169, "energy_above_hull_meV_per_atom": 0, "cohesive_energy_eV_per_atom": 4.16, "band_gap_eV": 1.72, "gap_is_direct": false, "least_direct_gap_eV": 1.74, "density_g_per_cm3": 5.01, "volume_Å3_per_atom": 13.97, "magnetic_order": "none", "dimensions_of_bonding": 3, "is_polar": false, "nearest_neighbours_Å": {"Se–O": 1.69, "Rh–O": 2.03, "Sr–O": 2.59}, "neighbours": {"Sr": "8 O (4 at 2.59 and 4 at 2.64 Å) [SrO₈ cube]", "Rh1 and Rh2": "6 O at 2.03 to 2.05 Å [RhO₆ octahedron, angles 83 to 97°]", "Se1 and Se2": "3 O at 1.69 to 1.74 Å [SeO₃ trigonal pyramid]", "O1 and O2": "1 Se at 1.69 to 1.70 Å and 1 Rh at 2.03 Å (Se–O–Rh 136 to 140°)", "O3 and O4": "1 Se at 1.73 to 1.74 Å, 1 Rh at 2.04 to 2.05 Å (Se–O–Rh 113 to 114°) and 1 Sr at 2.59 to 2.64 Å"}, "shortest_distances_of_other_pairs_Å": {"Sr–Rh": 3.51}, "lowest_mixture_of_other_formulas": [{"formula": "SrSe2O5", "space_group": "P-1", "share_of_atoms": 0.421, "formation_energy_eV_per_atom": -1.583, "structure_is_from": "the Materials Project"}, {"formula": "RhO2", "space_group": "P4_2/mnm", "share_of_atoms": 0.289, "formation_energy_eV_per_atom": -0.956, "structure_is_from": "the Materials Project"}, {"formula": "SeO2", "space_group": "P4_2/mbc", "share_of_atoms": 0.263, "formation_energy_eV_per_atom": -0.705, "structure_is_from": "the Materials Project"}, {"formula": "RhSe2", "space_group": "Pnma", "share_of_atoms": 0.026, "formation_energy_eV_per_atom": -0.517, "structure_is_from": "the Materials Project"}], "energy_above_that_mixture_meV_per_atom": -27}, "notes_on_the_results": {"notes": ["Through its 8 O, Sr shares edges with 2 Rh and 2 Se, and corners with 4 Rh and 4 Se. Through its 6 O, Rh1 shares edges with 2 Sr, and corners with 6 Se. Through its 6 O, Rh2 shares corners with 4 Sr and 6 Se. Through its 3 O, Se1 shares an edge with 1 Sr, and corners with 3 Rh. Through its 3 O, Se2 shares corners with 2 Sr and 3 Rh.", "The relaxed crystal is itself among the listed phases, one built by analogy with a form of SrFe₂Se₄O₁₂.", "No moments survive from a start with parallel spins.", "The band gap is indirect, from the zone-boundary point k = (0, 0.5, 0.5) to Γ. The least direct gap lies at the zone-boundary point k = (0, 0.5, 0.5). Here k is in the reciprocal axes of the conventional cell."]}, "run_times": {"relaxation_and_ground_state": ["The learned potential PET-MAD, first guess at the structure, which DFT may not use (19 atoms): 14 s on 4 vCPUs (AMD EPYC).", "r²SCAN single point (19 atoms, 48 k-points, spin-polarised): 20 s on 4 vCPUs (AMD EPYC).", "r²SCAN single point (19 atoms, 144 k-points): 15 s on 16 vCPUs (AMD EPYC).", "r²SCAN relaxation (19 atoms, 48 k-points, 7 steps): 14 s on 16 vCPUs (AMD EPYC).", "r²SCAN single point with band energies, 2 runs (19 atoms, 48 k-points): 10 s (bands at 48 k-points) and 13 s (bands at 101 k-points) on 16 vCPUs (AMD EPYC).", "r²SCAN single point with band energies (19 atoms, 48 k-points, bands at 20 k-points): 17 s on 4 vCPUs (AMD EPYC).", "Together these used 17 vCPU-minutes."]}}